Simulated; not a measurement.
{"formula": "K4CdAs2", "space_group": "R-3m", "property": "Bader charges", "method": {"name": "r²SCAN+rVV10, with Bader's analysis of the density", "program": "our DFT code", "known_error": "In our tests on over 100 crystals, our DFT code's and VASP's mean charges of an element differed by 0.01 e in the median, and by about 0.3 e at most, in perchlorates, where our DFT code's match a calculation with all the electrons."}, "notes": ["A Bader charge is not an oxidation state: in a salt it's usually smaller, and in an alloy it also counts how the atoms share the space.", "Our own script averages the atoms' charges, and gives any maximum of the density on a bond between two like atoms of a non-metal or metalloid to those atoms."], "caution": "The crystal's structure or ground state is in some doubt; see the notes after the results.", "structure": {"cell": {"a": 5.74, "c": 27.667}, "sites": [["K", "6c", 0, 0, 0.208], ["K", "6c", 0, 0, 0.391], ["Cd", "3a", 0, 0, 0], ["As", "6c", 0, 0, 0.0895]], "relaxed_in": "r²SCAN+rVV10", "starting_structure": "a measured one from the Crystallography Open Database"}, "values": {"mean_charges_e": {"K": 0.75, "Cd": -0.06, "As": -1.47}, "mean_basin_volumes_Å3": {"K": 26.2, "Cd": 41.8, "As": 55.4}}, "ground_state": {"method": "r²SCAN+rVV10", "program": "our DFT code", "energy_above_hull_meV_per_atom": 0, "magnetic_order": "none"}, "notes_on_the_results": {"notes": ["The basins leave out 2% of the cell, where the density is under 0.001 electrons per bohr³.", "The remaining notes are on the crystal's structure and ground state.", "At its size, the gap in r²SCAN+rVV10 is typically 20 to 40% too narrow, by our tests, and can be under half the real one."]}, "run_times": {"this_property": ["Our DFT code, r²SCAN+rVV10 single point with Bader charges (7 atoms, 196 k-points): 16 s on 4 vCPUs (AMD EPYC)."]}}